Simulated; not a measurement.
{"formula": "Ti6MoCo", "space_group": "I4/mmm", "property": "plasma frequency and Fermi velocity", "method": {"name": "r²SCAN", "program": "The DFT code and BoltzTraP2 26.3.1", "known_error": "In our tests on 28 metals, its plasma frequencies missed the measured ones by 13% in the median and were mostly too high, most of all in the magnets Fe and FeSn, at 1.7 and 2.6 times the measured."}, "notes": ["BoltzTraP2 interpolated the bands from 1360 irreducible k-points. The sums over the Fermi surface are at 300 K, without spin–orbit coupling. The plasma frequency is Drude's, unscreened. All electrons are taken to have one mean free path λ, which isn't calculated. Correlations that make electrons heavier are left out.", "These are the figures of the magnetic order that is given, and can change much with that order.", "The remaining notes are on the crystal's structure and ground state.", "r²SCAN puts the magnetic metals Cr, Fe and Co too low in energy beside many of their compounds, so one that has been made can seem unstable, most of all where that element is among its competing phases.", "r²SCAN can give a metal moments that are too large, or that the real one lacks, and can choose the wrong order."], "values": {"plasma_frequency_eV": 2.99, "rms_fermi_velocity_1e5_m_per_s": 2.32, "resistivity_times_mean_free_path_1e-16_ohm_m2": 14.0, "lowest_plasma_frequency_eV": 2.19, "highest_plasma_frequency_eV": 3.32, "resistivity_times_mean_free_path_along_best_axis_1e-16_ohm_m2": 11.5, "resistivity_times_mean_free_path_along_worst_axis_1e-16_ohm_m2": 24.3}, "structure": {"cell": {"a": 4.364, "c": 13.447}, "sites": [["Ti", "4e", 0, 0, 0.2503], ["Ti", "8g", 0, 0.5, 0.1105], ["Mo", "2a", 0, 0, 0], ["Co", "2b", 0, 0, 0.5]], "relaxed_in": "r²SCAN", "starting_structure": "a calculated one from the Alexandria database"}, "ground_state": {"method": "r²SCAN", "program": "dft", "energy_above_hull_meV_per_atom": 64, "magnetic_order": "antiferromagnetic"}, "notes_on_the_results": {"notes": ["The plasma frequency is 3.32 eV in the ab plane and 2.19 along c, with a root mean square of 2.99. On their own k-mesh, these sums have 1.02 states per eV and atom at the Fermi level.", "The resistivity times λ is 11.5 × 10⁻¹⁶ Ω m² in the ab plane and 24.3 along c, with a harmonic mean of 14.0."]}, "run_times": {"this_property": ["r²SCAN single point with band energies, 12 runs (16 atoms, 384 k-points, spin-polarised): from 32 s (bands at 44 k-points) to 1.9 min (bands at 320 k-points) on 16 vCPUs (Intel Xeon), summing to 16 min.", "BoltzTraP2, band interpolation and Boltzmann transport, 5 runs (16 atoms, 32 bands): from 4 s (44 irreducible k-points) to 32 s (1,360 irreducible k-points) on 4 vCPUs (AMD EPYC), summing to 59 s.", "Together these used 4.3 vCPU-hours."]}}